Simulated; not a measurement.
{"formula": "RbLiCrO4", "space_group": "P31c", "property": "refractive index and optical absorption", "method": {"name": "r²SCAN by independent particles, moved to HSE06's gap, without excitons, local fields, phonons or spin–orbit coupling", "program": "dft", "known_error": "In our tests on 54 crystals with direct gaps over 1.2 eV, it missed the refractive index measured below the gap by 3% on average, while Abbe numbers were about a quarter too high, and absorption near the edge was often only half the measured."}, "notes": ["The chromate ion also absorbs light below this gap, by an excitation within the ion, so the gap is no edge of absorption. The onsets and the Abbe number are then too high, and the index too low.", "The onsets share the error of HSE06's gap. We have no test on chromates, and in our tests on 35 oxides of other early transition metals with wide gaps, HSE06 lay 1.0 eV above the measured edge of absorption on average.", "The remaining notes are on the crystal's structure and ground state.", "In a chromate or an alkali metal's vanadate, the gap in r²SCAN can be too wide, as four were by 15 to 23% in our tests."], "structure": {"cell": {"a": 5.365, "c": 9.187}, "sites": [["Rb", "2a", 0, 0, 0], ["Li", "2b", "1/3", "2/3", 0.1849], ["Cr", "2b", "1/3", "2/3", 0.7966], ["O", "2b", "1/3", "2/3", 0.9753], ["O", "6c", 0.0371, 0.3841, 0.7397]], "relaxed_in": "r²SCAN", "starting_structure": "a calculated one from the Materials Project"}, "values": {"refractive_index_at_long_wavelengths": 1.82, "electronic_permittivity": 3.32, "refractive_index_at_589_nm": 1.88, "birefringence_at_long_wavelengths": 0.001, "birefringence_at_589_nm": 0.006, "abbe_number": 19, "onset_of_direct_absorption_at_1_per_μm_eV": 4.5, "onset_above_band_gap_eV": 0.06, "onset_of_direct_absorption_at_10_per_μm_eV": 4.51, "direct_absorption_at_589_nm_per_μm": 0, "efficiency_of_an_ideal_solar_cell_0.5_μm_thick_by_direct_absorption_percent": 0.0}, "ground_state": {"method": "r²SCAN", "program": "dft", "energy_above_hull_meV_per_atom": 0, "magnetic_order": "none"}, "notes_on_the_results": {"notes": ["Every transition is moved up by 1.17 eV, which makes the least direct gap 4.50 eV, as in HSE06. The band gap in HSE06 is 4.43 eV, and without phonons nothing is absorbed between the two.", "The transition across r²SCAN's least direct gap, at Γ, is weak: its Kane energy 2|p|²/m is 0.48 eV, as a mean over polarisations (0.25 across c and 0.96 along c). Several states lie at each end, and the Kane energy is summed over those at one end. The first transition at that point whose mean Kane energy is 1 eV or more lies 1.87 eV higher. But absorption is strong just above that gap, so the transition across the least direct gap doesn't describe the edge.", "Up to 11 eV, the mean ε₂, smoothed, has 5 peaks, of which the lowest in energy and the most prominent are 6.5 at 4.9 eV, 4.3 at 6.6 eV, 5.7 at 8.6 eV and 3.4 at 9.9 eV."]}, "run_times": {"this_property": ["HSE06 single point (14 atoms, 32 k-points): 13 s on 16 vCPUs (AMD EPYC).", "r²SCAN single point with independent-particle optics, 2 runs (14 atoms, 75 k-points): 17 s (1 k-point for the optics, 34 empty bands) and 9.3 min (57 empty bands) on 4 vCPUs (AMD EPYC).", "Together these used 42 vCPU-minutes."]}}